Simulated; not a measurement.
{"material": "amorphous SmTaO₄ on 4H-SiC", "family": "amorphous insulators on GaN and silicon carbide", "design": {"channel": "4H-SiC", "host": "Ta", "guest": "Sm", "share": 0.5, "nitrogen": 0}, "what": "one cell of amorphous SmTaO₄", "formula": "Sm16Ta16O64", "method": "Quenched from the melt with the learned potential PET-MAD, which also gave the vibrations, and relaxed with its cell in r²SCAN (our DFT code). The gap with vibrations is from one snapshot, so its difference from the gap at rest is noisy. A gap is at Γ. It passes over one filled level for every 20 anions, and up to as many empty ones that are spread over fewer than ten atoms. The optical permittivity is from r²SCAN in VASP.", "check_against_measurements": {"summary": "Barriers for holes were compared with 18 photoemission values from three groups, mostly of simple oxides on GaN. A change of insulator within one group's values was 0.63 eV off, against 1.03 eV for predicting no change, but among the metal oxides alone it was hardly better than predicting no change. Barriers for electrons failed the same check (1.6 eV off, no better than no change), and oxynitrides, the interface's own dipole and the other properties are unchecked.", "properties": {"barrier for holes": {"bar": "missed, with an error in a change of 0.63 eV, where 0.5 was allowed and predicting no change gives 1.03", "least_change_taken_as_resolved": "0.65 eV"}}, "failed": {"barrier for electrons": "an error in a change of 1.63 eV, against a bar of 0.50 and 1.60 for predicting no change"}}, "known_limit": "Against 12 measured cases on GaN and SiC, ten of this method's conduction edges were within about 0.8 eV, as often high as low. MgO's was about 3 eV too low, and that of an oxide of Al and Ti 1.5 eV too high. So a change in the barrier for electrons between insulators was no better than predicting none. Where our DFT code holds a lanthanide's 4f shell in the core, it uses pslibrary's PAW files with an added f projector. That projector was set by agreement with VASP, so a repeat in VASP isn't wholly independent.", "caveats": ["The learned potential treated Sm as Y. DFT has Sm with its 4f shell in the core, so the edges leave out any 4f levels.", "By our own rule, a cell is partly crystallised if its cations' strongest Bragg peak is over half a perfect crystal's. Glassy ones have 0.15 to 0.4 of it, and some lie between.", "The hybrid's gaps of these glasses can miss those of real films by about 2 eV either way. Silica's is 9.9 eV against a measured 8.9 (Afanas'ev and Stesmans, 2000), and MgO's barriers on GaN are 2.3 eV for holes and 0.1 for electrons, against a measured 1.2 and 2.8 (Supardan and colleagues, 2019)."], "quench_ps": 13.8, "partly_crystallised": false, "density_g_cm3": 7.647, "optical_permittivity_zz": 4.052, "gap_ev": {"r2scan": 4.091, "hse06": 5.165, "dielectric_dependent_pbe0": 5.904, "dielectric_dependent_pbe0_with_vibrations": 5.71}, "cations": {"Sm": {"anions_around": 6.875, "median_bond_angstrom": 2.396}, "Ta": {"anions_around": 5.75, "median_bond_angstrom": 1.98}}, "largest_force_left_ev_angstrom": 0.021, "structure_from_learned_potential": {"lattice_angstrom": [[11.052, 0.0, 0.0], [0.0, 11.052, 0.0], [0.0, 0.0, 11.052]], "sites_fractional": [["Sm", 0.3354, 0.9783, 0.5211], ["O", 0.3585, 0.9946, 0.7206], ["Sm", 0.0097, 0.8862, 0.6575], ["O", 0.8083, 0.9816, 0.0318], ["O", 0.5745, 0.5575, 0.812], ["O", 0.1813, 0.7507, 0.8788], ["Sm", 0.6945, 0.9828, 0.8471], ["Sm", 0.7961, 0.3786, 0.874], ["Ta", 0.1243, 0.0042, 0.006], ["Sm", 0.1169, 0.559, 0.5706], ["Ta", 0.87, 0.3304, 0.5871], ["Ta", 0.5685, 0.452, 0.6729], ["Ta", 0.031, 0.632, 0.8525], ["O", 0.3885, 0.2942, 0.9099], ["O", 0.683, 0.7725, 0.3644], ["O", 0.0649, 0.8546, 0.0759], ["O", 0.6347, 0.4254, 0.0156], ["O", 0.3538, 0.8277, 0.1338], ["Sm", 0.8715, 0.5144, 0.3264], ["O", 0.214, 0.8345, 0.6207], ["O", 0.6463, 0.7927, 0.8256], ["O", 0.131, 0.972, 0.8342], ["O", 0.8204, 0.8053, 0.5923], ["O", 0.7076, 0.4217, 0.2583], ["O", 0.1708, 0.365, 0.5312], ["O", 0.5283, 0.0961, 0.9429], ["Sm", 0.5792, 0.2865, 0.3302], ["O", 0.9307, 0.6825, 0.3991], ["O", 0.794, 0.6246, 0.1692], ["Ta", 0.3476, 0.3777, 0.5052], ["O", 0.8739, 0.9805, 0.7709], ["O", 0.1378, 0.2488, 0.3113], ["O", 0.4538, 0.8538, 0.4328], ["O", 0.0128, 0.1279, 0.9829], ["O", 0.1582, 0.7823, 0.2861], ["Sm", 0.7618, 0.6695, 0.7204], ["O", 0.5955, 0.3109, 0.7968], ["O", 0.7435, 0.435, 0.6711], ["O", 0.5306, 0.403, 0.5024], ["O", 0.1302, 0.0459, 0.1847], ["Ta", 0.0771, 0.923, 0.2991], ["O", 0.7312, 0.2118, 0.9822], ["O", 0.7304, 0.2706, 0.4784], ["O", 0.9974, 0.9117, 0.4593], ["Sm", 0.5872, 0.954, 0.3176], ["O", 0.0295, 0.463, 0.2359], ["O", 0.9669, 0.2325, 0.4825], ["Sm", 0.2554, 0.4484, 0.9136], ["O", 0.7528, 0.9919, 0.4526], ["O", 0.2885, 0.0582, 0.0156], ["Ta", 0.2885, 0.8423, 0.7748], ["O", 0.3138, 0.1908, 0.5545], ["O", 0.3687, 0.6019, 0.9714], ["O", 0.6046, 0.608, 0.5923], ["O", 0.4864, 0.2741, 0.1388], ["O", 0.9036, 0.8931, 0.2567], ["O", 0.6842, 0.1269, 0.228], ["Sm", 0.9873, 0.136, 0.78], ["O", 0.1928, 0.3207, 0.0725], ["O", 0.0098, 0.6866, 0.6823], ["O", 0.5949, 0.064, 0.6858], ["O", 0.4265, 0.045, 0.2235], ["Ta", 0.0367, 0.3249, 0.1449], ["O", 0.6022, 0.674, 0.0312], ["Ta", 0.803, 0.1296, 0.1134], ["Ta", 0.4991, 0.6954, 0.8936], ["Ta", 0.5416, 0.269, 0.9811], ["O", 0.3976, 0.7159, 0.7398], ["Sm", 0.4279, 0.1767, 0.7423], ["O", 0.5189, 0.5782, 0.2547], ["O", 0.1483, 0.5165, 0.7621], ["Sm", 0.2111, 0.7089, 0.0911], ["O", 0.422, 0.8583, 0.9134], ["Sm", 0.4988, 0.6645, 0.4346], ["Sm", 0.2939, 0.1918, 0.1998], ["O", 0.8038, 0.1787, 0.6722], ["O", 0.9253, 0.76, 0.9025], ["Ta", 0.4398, 0.9558, 0.0731], ["O", 0.5455, 0.1176, 0.4518], ["O", 0.9556, 0.33, 0.7367], ["O", 0.3188, 0.5479, 0.4904], ["O", 0.3994, 0.3851, 0.6835], ["O", 0.0923, 0.0919, 0.6202], ["O", 0.9262, 0.1995, 0.206], ["Ta", 0.6903, 0.1127, 0.5503], ["O", 0.9353, 0.4737, 0.5166], ["O", 0.1055, 0.5628, 0.9975], ["O", 0.5939, 0.9082, 0.118], ["Ta", 0.8384, 0.8194, 0.4234], ["Ta", 0.6415, 0.5461, 0.1453], ["Sm", 0.8576, 0.7968, 0.0804], ["O", 0.8771, 0.5493, 0.8417], ["O", 0.1873, 0.0333, 0.4031], ["O", 0.3766, 0.3147, 0.3498], ["O", 0.9333, 0.3616, 0.0198], ["Ta", 0.1334, 0.1925, 0.4789]]}, "structure_after_r2scan": {"lattice_angstrom": [[11.168, -0.341, 0.126], [-0.341, 11.44, -0.153], [0.126, -0.153, 10.763]], "sites_fractional": [["Sm", 0.2799, 0.9206, 0.48], ["O", 0.3503, 0.9606, 0.6819], ["Sm", 0.0049, 0.8732, 0.6683], ["O", 0.8373, 0.0152, 0.0372], ["O", 0.5793, 0.57, 0.8146], ["O", 0.1906, 0.7427, 0.8882], ["Sm", 0.6969, 0.0014, 0.861], ["Sm", 0.7937, 0.3644, 0.8794], ["Ta", 0.1271, 0.0015, 0.9862], ["Sm", 0.1238, 0.5707, 0.5738], ["Ta", 0.8747, 0.3438, 0.5937], ["Ta", 0.568, 0.4509, 0.6798], ["Ta", 0.0249, 0.6295, 0.8725], ["O", 0.3766, 0.2803, 0.8964], ["O", 0.6831, 0.7859, 0.3508], ["O", 0.0856, 0.8635, 0.0921], ["O", 0.6175, 0.4225, 0.0071], ["O", 0.385, 0.824, 0.1334], ["Sm", 0.8632, 0.5176, 0.3229], ["O", 0.2019, 0.7784, 0.616], ["O", 0.6643, 0.7967, 0.8523], ["O", 0.1464, 0.9409, 0.8215], ["O", 0.8144, 0.808, 0.5933], ["O", 0.6988, 0.4201, 0.2478], ["O", 0.1768, 0.3709, 0.5405], ["O", 0.5043, 0.0932, 0.928], ["Sm", 0.5736, 0.2802, 0.3307], ["O", 0.9183, 0.6903, 0.4014], ["O", 0.7858, 0.6215, 0.1637], ["Ta", 0.3474, 0.3918, 0.5127], ["O", 0.8786, 0.9921, 0.7649], ["O", 0.1291, 0.2621, 0.3189], ["O", 0.45, 0.8522, 0.4251], ["O", 0.0633, 0.1374, 0.9403], ["O", 0.1757, 0.8242, 0.3033], ["Sm", 0.7712, 0.6618, 0.7281], ["O", 0.5853, 0.3127, 0.7857], ["O", 0.7531, 0.4435, 0.6795], ["O", 0.5294, 0.3762, 0.5203], ["O", 0.0989, 0.0685, 0.1655], ["Ta", 0.0643, 0.9359, 0.2713], ["O", 0.7013, 0.2019, 0.9775], ["O", 0.7505, 0.2727, 0.4802], ["O", 0.9982, 0.9192, 0.4471], ["Sm", 0.5911, 0.9618, 0.3181], ["O", 0.0251, 0.4609, 0.2332], ["O", 0.9859, 0.2244, 0.5337], ["Sm", 0.2588, 0.4501, 0.9066], ["O", 0.7598, 0.998, 0.4579], ["O", 0.2887, 0.0387, 0.0179], ["Ta", 0.2943, 0.8196, 0.7658], ["O", 0.3088, 0.2102, 0.5672], ["O", 0.3751, 0.6084, 0.9748], ["O", 0.6213, 0.5917, 0.5822], ["O", 0.4757, 0.2701, 0.1338], ["O", 0.8961, 0.8825, 0.2434], ["O", 0.6818, 0.1373, 0.2281], ["Sm", 0.9944, 0.1511, 0.7504], ["O", 0.186, 0.3216, 0.0788], ["O", 0.9857, 0.6714, 0.694], ["O", 0.6037, 0.055, 0.6878], ["O", 0.4331, 0.0468, 0.2176], ["Ta", 0.0416, 0.3123, 0.1739], ["O", 0.6031, 0.6771, 0.0427], ["Ta", 0.8089, 0.158, 0.115], ["Ta", 0.5057, 0.7012, 0.8965], ["Ta", 0.5259, 0.2634, 0.9698], ["O", 0.4099, 0.7071, 0.7335], ["Sm", 0.425, 0.1425, 0.7205], ["O", 0.5169, 0.5664, 0.2597], ["O", 0.14, 0.53, 0.7702], ["Sm", 0.2172, 0.7159, 0.1041], ["O", 0.4248, 0.8577, 0.9002], ["Sm", 0.5092, 0.6717, 0.4396], ["Sm", 0.2866, 0.1855, 0.1997], ["O", 0.7943, 0.1986, 0.6948], ["O", 0.9333, 0.767, 0.9119], ["Ta", 0.4458, 0.9603, 0.0632], ["O", 0.5566, 0.1214, 0.4656], ["O", 0.9583, 0.3485, 0.7469], ["O", 0.3298, 0.5514, 0.4803], ["O", 0.3924, 0.4324, 0.6964], ["O", 0.1187, 0.0678, 0.6066], ["O", 0.919, 0.1967, 0.243], ["Ta", 0.7012, 0.1185, 0.5559], ["O", 0.9479, 0.4693, 0.5071], ["O", 0.1042, 0.5643, 0.0097], ["O", 0.6092, 0.9287, 0.0813], ["Ta", 0.8382, 0.8262, 0.4201], ["Ta", 0.634, 0.5388, 0.1412], ["Sm", 0.7919, 0.8003, 0.0635], ["O", 0.8723, 0.5486, 0.8853], ["O", 0.1926, 0.0607, 0.3723], ["O", 0.369, 0.3159, 0.3559], ["O", 0.9086, 0.3017, 0.0469], ["Ta", 0.1483, 0.1921, 0.4881]]}, "run_times": ["r²SCAN and HSE06 on the channel's crystal in our DFT code (8 atoms): 8 s on 16 vCPUs (Intel Xeon).", "melt, quench and vibrations of the glass with PET-MAD, 6 runs (96 atoms): 1,898 to 2,671 s each on 4 vCPUs (AMD EPYC, Intel Xeon).", "r²SCAN relaxation of the glass in our DFT code, 6 runs (96 atoms): 141 to 667 s each on 16 vCPUs (AMD EPYC, Intel Xeon).", "levels of the glass in our DFT code, once with HSE06 and twice with dielectric-dependent PBE0, 6 runs (96 atoms): 195 to 432 s each on 16 vCPUs (AMD EPYC, Intel Xeon).", "melt and quench of the insulator on the channel with PET-MAD, 10 runs (270 atoms): 697 to 2,764 s each on 16 vCPUs (AMD EPYC, Intel Xeon).", "r²SCAN relaxation of the stack in our DFT code, 10 runs (366 atoms): 215 to 384 s each on 16 vCPUs (AMD EPYC, Intel Xeon)."]}